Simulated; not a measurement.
{"formula": "K3LiCd2H8", "space_group": "P-3m1", "property": "refractive index and optical absorption", "method": {"name": "r²SCAN by independent particles, moved to HSE06's gap, without excitons, local fields, phonons or spin–orbit coupling", "program": "dft", "known_error": "In our tests on 54 crystals with direct gaps over 1.2 eV, it missed the refractive index measured below the gap by 3% on average, while Abbe numbers were about a quarter too high, and absorption near the edge was often only half the measured."}, "notes": ["The remaining notes are on the crystal's structure and ground state.", "The gap in r²SCAN is typically 20 to 30% too narrow, by our tests."], "structure": {"cell": {"a": 5.818, "c": 7.608}, "sites": [["K", "1a", 0, 0, 0], ["K", "2d", "1/3", "2/3", 0.3405], ["Li", "1b", 0, 0, 0.5], ["Cd", "2d", "1/3", "2/3", 0.7725], ["H", "2d", "1/3", "2/3", 0.0043], ["H", "6i", 0.1661, 0.8339, 0.6693]], "relaxed_in": "r²SCAN", "starting_structure": "a calculated one from the Alexandria database"}, "values": {"refractive_index_at_long_wavelengths": 1.78, "electronic_permittivity": 3.15, "refractive_index_at_589_nm": 1.83, "birefringence_at_long_wavelengths": 0.002, "birefringence_at_589_nm": 0.0, "abbe_number": 22, "onset_of_direct_absorption_at_1_per_μm_eV": 5.3, "onset_above_band_gap_eV": 0.55, "onset_of_direct_absorption_at_10_per_μm_eV": 5.44, "direct_absorption_at_589_nm_per_μm": 0, "efficiency_of_an_ideal_solar_cell_0.5_μm_thick_by_direct_absorption_percent": 0.0}, "ground_state": {"method": "r²SCAN", "program": "dft", "energy_above_hull_meV_per_atom": 19, "magnetic_order": "none"}, "notes_on_the_results": {"notes": ["Every transition is moved up by 0.65 eV, which makes the least direct gap 5.12 eV, as in HSE06. The band gap in HSE06 is 4.75 eV, and without phonons nothing is absorbed between the two.", "The transition across r²SCAN's least direct gap, at A, is forbidden or nearly so: its Kane energy 2|p|²/m is under 0.01 eV. The first transition at that point whose mean Kane energy is 1 eV or more lies 0.41 eV higher.", "The polarisations' onsets lie close together: their spread, from where one reaches 1 per μm to where all do, is 0.02 eV.", "Up to 12 eV, the mean ε₂, smoothed by 0.1 eV, has peaks of 8.6 at 6.0 eV and 2.1 at 8.8 eV.", "The onsets share the error of HSE06's gap. In our tests on crystals other than halides to which it gave 4 to 6 eV, HSE06 missed 14 measured band gaps by 0.4 eV on average, nearly always too narrow, and 28 edges of absorption by as much, either way."]}, "run_times": {"this_property": ["HSE06 single point with band energies (14 atoms, 36 k-points, bands at 6 k-points): 27 s on 16 vCPUs (Intel Xeon).", "r²SCAN single point with independent-particle optics (14 atoms, 100 k-points, 86 bands, k·p interpolation between the k-points): 38 s on 4 vCPUs (Intel Xeon).", "r²SCAN single point with independent-particle optics (14 atoms, 100 k-points, 1 k-point for the optics, 26 empty bands): 15 s on 4 vCPUs (Intel Xeon).", "Together these used 11 vCPU-minutes."]}}